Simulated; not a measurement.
{"formula": "Na3PSe4", "space_group": "I-43m", "property": "Seebeck coefficient against doping and temperature", "of": {"carriers": "holes"}, "method": {"name": "Boltzmann equation at a constant relaxation time, on r²SCAN's bands with spin–orbit coupling", "program": "The DFT code and BoltzTraP2 26.3.1", "known_error": "In our only tests with gaps over 1 eV in r²SCAN, on three oxides and TiCoSb, whose gaps reach 2.2 eV, it fell short of all 14 measured coefficients, typically by a third."}, "notes": ["BoltzTraP2 interpolated the bands from 32 k-points that symmetry leaves distinct, and misses further points near the edges by about 1 meV.", "Each mass is that of one parabolic band with as many holes and the same conductivity or Seebeck coefficient.", "While one sign of carrier conducts, the coefficient depends on how the relaxation time changes with energy, and not on its length. The second set of values has scattering in proportion to the density of states, which in doped crystals missed measurements by more, nearly always falling short, and sometimes had the wrong sign.", "Doping only moves the Fermi level in the static crystal's bands, which is crude at 10²¹ per cm³. Phonon drag and polarons are left out, and whether the crystal can be so doped or so heated isn't calculated.", "The remaining notes are on the crystal's structure and ground state.", "The gap in r²SCAN is typically 20 to 30% too narrow, by our tests."], "caution": "Some of these results are doubtful; see the notes after them.", "values": {"net_doping_per_cm3": [1e+18, 1e+19, 1e+20, 1e+21], "seebeck_coefficient_microvolt_per_K": {"300 K": [541, 344, 163, 54], "600 K": [642, 444, 253, 105], "900 K": [706, 508, 314, 145]}, "seebeck_coefficient_with_scattering_by_density_of_states_microvolt_per_K": {"300 K": [483, 288, 114, 19], "600 K": [576, 379, 189, 48], "900 K": [631, 435, 241, 77]}, "conductivity_over_relaxation_time_1e18_per_ohm_m_s": {"300 K": [0.028, 0.28, 2.7, 22], "600 K": [0.025, 0.25, 2.5, 21], "900 K": [0.023, 0.23, 2.2, 20]}, "undoped_seebeck_coefficient_microvolt_per_K": {"900 K": -278}, "undoped_seebeck_coefficient_with_scattering_by_density_of_states_microvolt_per_K": {"900 K": -740}, "undoped_conductivity_over_relaxation_time_1e18_per_ohm_m_s": {"900 K": 0.00066}, "undoped_carriers_of_each_sign_per_cm3": {"900 K": 9500000000000000.0}, "fermi_level_below_the_valence_band_top_eV": {"300 K": [-0.1, -0.04, 0.04, 0.21], "600 K": [-0.26, -0.14, -0.01, 0.19], "900 K": [-0.44, -0.26, -0.07, 0.16]}, "conductivity_mass_in_electron_masses": {"300 K": [0.99, 1.0, 1.0, 1.3], "600 K": [1.1, 1.1, 1.1, 1.3], "900 K": [1.2, 1.2, 1.3, 1.4]}, "seebeck_mass_in_electron_masses": {"300 K": [1.4, 1.4, 1.5, 1.8], "600 K": [1.6, 1.6, 1.6, 1.9], "900 K": [1.7, 1.7, 1.8, 1.9]}, "highest_power_factor_over_relaxation_time_1e10_W_per_m_K2_s": {"300 K": 7.4, "600 K": 23, "900 K": 42}, "doping_at_that_power_factor_per_cm3": {"300 K": 2e+20, "600 K": 1e+21, "900 K": 1e+21}, "seebeck_coefficient_at_that_power_factor_microvolt_per_K": {"300 K": 128, "600 K": 105, "900 K": 145}, "gap_of_these_bands_eV": 1.47}, "structure": {"cell": {"a": 7.306}, "sites": [["Na", "6b", 0, 0.5, 0.5], ["P", "2a", 0, 0, 0], ["Se", "8c", 0.1758, 0.1758, 0.1758]], "relaxed_in": "r²SCAN", "starting_structure": "a calculated one from the Materials Project"}, "ground_state": {"method": "r²SCAN", "program": "dft", "energy_above_hull_meV_per_atom": 0, "magnetic_order": "none"}, "notes_on_the_results": {"notes": ["The bands have a gap of 1.47 eV, against a gap of 1.53 eV without spin–orbit coupling.", "Within 0.3 eV of their top, the valence bands have maxima at H (one valley, shared by 2 bands) and at H (one valley, 0.22 eV lower). Valleys with a barrier of under 15 meV between them count as one.", "The undoped values hang on the gap, and the coefficient above all on the assumption that electrons and holes have the same relaxation time. At 900 K they hold only for a perfect crystal, since a real one's defects can outnumber so few carriers. At 300 and 600 K the gap is too wide for the sums to give them.", "The highest power factor is sought among the dopings of 10¹⁷ to 10²¹ per cm³ that give the coefficient the carriers' own sign, and leave the Fermi level within 0.5 eV of the gap. At 600 and 900 K it is still rising at one of those limits."]}, "run_times": {"this_property": ["r²SCAN+SOC single point with band energies, 2 runs (8 atoms, 4×4×4 k-mesh): 28 s (bands at 8 k-points) and 35 s (bands at 16 k-points) on 4 vCPUs (Intel Xeon).", "r²SCAN+SOC single point with band energies (8 atoms, 4×4×4 k-mesh, bands at 32 k-points): 12 s on 16 vCPUs (Intel Xeon).", "BoltzTraP2, band interpolation and Boltzmann transport (8 atoms, 8 bands, 32 irreducible k-points): 4 s on 4 vCPUs (AMD EPYC).", "BoltzTraP2, band interpolation and search for valleys (8 atoms, 8 bands, 32 irreducible k-points): 2 s on 4 vCPUs (AMD EPYC).", "Together these used 7.8 vCPU-minutes."]}}